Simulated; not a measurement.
{"film": "amorphous InGaZnO₄", "guest": "Be", "method": "Plane-wave PAW DFT in our DFT code, at Γ, in fixed periodic cells with one added atom of the guest. Many starts were proposed by a learned potential, and r²SCAN found every structure here, with a cutoff of 330 eV, coarse grids and a held total spin. Energies are single points at those structures, with a free spin and the program's search for lower electronic states, in r²SCAN, r²SCAN+rVV10 and PBEsol at 570 eV, and in HSE06 and DD-PBE0 at 510 eV. (The cutoffs are smooth, and the program's warnings quote their upper ends, 10% higher.) Another method may prefer another site, spin or path than r²SCAN's. DD-PBE0 is PBE0 with 1/ε∞ of exact exchange, here 0.25. A full shell with a wide gap was tested for a magnetic state only in r²SCAN. There is no spin–orbit coupling, and no thermal or zero-point term. A cell's highest filled and lowest empty Kohn–Sham levels are given where they lie at the guest, shifted for its images, which can put them outside the gap.", "cells": "The film is modelled by 6 periodic cells, with no surface, which were chosen from 8 for a low energy and a wide gap. First the learned potential PET-MAD-S 1.6 quenched them from the melt at a median rate of about 60 K/ps, with springs to keep hot anions from pairing. r²SCAN, in an earlier build of our DFT code, then aged each by keeping whichever of over 100 local disturbances lowered it, and r²SCAN+rVV10 relaxed it to zero stress. This record uses 3 of them.", "check_against_measurements": "We found no measured energy of solution or charge level to check these against. Ten ions' bonds in silica, two silicate glasses and As₂Se₃ were a mean of 3.7% from those in X-ray absorption, and mostly too long, which missed our mark of 3%. The measured ions have compensating charges nearby, which these lack, and six are in a glass of another composition.", "known_errors": "Cells scatter by a median 0.14 eV, and in 10 trials another seed's first search moved the stablest energy by a mean of 0.15 eV (each about 6% of a typical one), and at worst by 0.65 eV. In cells four times as large, 9 energies at charge +1 moved by a mean of 0.02 eV (about 1%), 16 at +2 by 0.10 eV (2%), and 10 at higher charges by 0.25 eV (5%), and at worst by 0.53 eV. About a tenth of charged sites have a potential that is centred away from the guest, and can be further off. VASP's r²SCAN, at the same structures, differed from 21 energies of solution by a mean of 0.04 eV (1.5%). A search twice as hard found a site over 0.1 eV lower for 16 of 81 charges, and ended that much higher for 3. Real films have rarer and deeper sites, and other defects, than a few small cells do, and their density may differ.", "film_alone": {"atoms_in_a_cell": {"Ga": 15, "In": 15, "O": 60, "Zn": 15}, "density_g_per_cm3": 6.12, "r²SCAN_permittivity_at_Γ_as_a_median_of_three_cells": {"static": 12.6, "optical": 3.97}, "gap_at_Γ_eV": {"r²SCAN": 1.51, "r²SCAN+rVV10": 1.47, "PBEsol": 0.96, "HSE06": 2.66, "DD-PBE0": 3.38}}, "definitions": "An energy of solution is that of moving one atom from its own crystal (hcp Be, relaxed in each semilocal method on a dense mesh), or from the vacuum, to the lowest site found in a cell. Any electrons go to or from the middle of that method's gap. A real contact sets another Fermi level, and each eV higher adds the charge × 1 eV, so a negative energy needn't mean that the metal dissolves. A charge is the whole cell's, and needn't be the guest's oxidation state. Its images are corrected by Kumagai and Oba's scheme. Charges from 0 to +2 were tried. A learned potential relaxed over 100 starts in a cell, in its voids and its bonds, and at each charge r²SCAN relaxed the lowest few and some others. In cell 1 r²SCAN also started from low sites found there for Co and Cu. In cell 2 r²SCAN also started from low sites found there for Cu. In cell 3 r²SCAN also started from low sites found there for Zn and Co. The guest replaces no atom, so a slow reaction with the film could end lower. A charge has values only if r²SCAN leaves no loose electron, hole or spin in the film in at least half of the cells, though the film's own bonds may take up or give a pair of electrons. A level under 0 or over the gap lies in a band. Two of the film's atoms count as bonded up to 0.33 Å over their covalent radii's sum, unless both are Si, Ge, B or P and they share two or more N, O or C neighbours. A bond is listed as broken or made only if their distance also changes by over 0.5 Å, and a metal's contacts with metals, Si or Ge aren't listed.", "stablest_charge_at_mid-gap": {"r²SCAN": "+2", "r²SCAN+rVV10": "+2", "PBEsol": "+2", "HSE06": "+2", "DD-PBE0": "+2"}, "its_mean_energy_of_solution_eV": {"from_its_crystal": {"r²SCAN": -5.17, "r²SCAN+rVV10": -5.27, "PBEsol": -5.15}, "from_the_free_atom": {"r²SCAN": -8.96, "r²SCAN+rVV10": -9.15, "PBEsol": -9.14, "HSE06": -9.41, "DD-PBE0": -9.46}}, "methods_agree_on": {"the_sign_from_its_crystal": true, "the_sign_from_the_free_atom": true}, "by_charge": {"+2": {"mean_from_its_crystal_eV": {"r²SCAN": -5.17, "r²SCAN+rVV10": -5.27, "PBEsol": -5.15}, "mean_from_the_free_atom_eV": {"r²SCAN": -8.96, "r²SCAN+rVV10": -9.15, "PBEsol": -9.14, "HSE06": -9.41, "DD-PBE0": -9.46}, "r²SCAN_lowest_sites": {"cell 1": {"from_its_crystal_eV": -5.11, "charge_correction_in_that_eV": 0.52, "film's_bonds_changed": {"broken": {"Ga–O": 2, "Zn–O": 1}, "made": {"Ga–O": 3}}, "neighbours_Å": "O 1.64, O 1.66, O 1.68, O 1.69", "guest's_Bader_charge_e": 1.76, "cell's_moment_μB": 0, "atoms_within_3.6_Å_of_the_guest_xyz": "O -1.47 0.59 -0.45; O 0.90 -0.01 -1.39; O 0.74 0.96 1.17; O -0.04 -1.63 0.43; In -0.92 0.16 -2.48; Ga -0.34 0.73 2.75; Ga -0.72 -2.60 -1.06; O -2.04 -0.04 2.23; In 2.55 -0.38 1.65; Ga 2.58 0.69 -1.63; O 0.78 -0.86 2.96; Ga -0.10 -2.37 2.15; Zn -3.18 -0.50 0.20; Zn -2.09 2.45 -0.32; In 1.08 3.00 0.64; O -2.48 -1.84 -1.16; O -0.37 3.23 -0.96; O -0.42 -1.88 -2.95; O 2.28 2.47 -1.09"}, "cell 2": {"from_its_crystal_eV": -5.51, "charge_correction_in_that_eV": 0.53, "film's_bonds_changed": {"broken": {"Ga–O": 1, "In–O": 2, "Zn–O": 1}, "made": {"In–O": 3}}, "neighbours_Å": "O 1.61, O 1.63, O 1.68, O 1.73", "guest's_Bader_charge_e": 1.76, "cell's_moment_μB": 0, "atoms_within_3.6_Å_of_the_guest_xyz": "O -0.23 -1.21 -1.03; O 1.32 0.90 -0.30; O -0.17 -0.55 1.58; O -0.94 1.45 0.07; Zn 0.93 2.14 1.16; Ga -1.89 0.14 1.92; Zn 1.05 -0.96 -2.43; In 0.17 2.53 -1.50; In 3.03 -0.09 0.30; Ga -2.60 1.45 -0.70; Ga -1.22 -2.77 -0.77; O -3.12 0.09 0.53; O 0.85 1.03 -2.92; O 2.65 -1.44 -1.39; O 2.43 1.05 2.06; O 2.53 -1.82 1.42; In 1.35 -0.44 3.20"}, "cell 3": {"from_its_crystal_eV": -4.89, "charge_correction_in_that_eV": 0.42, "film's_bonds_changed": {"broken": {"Ga–O": 2, "Zn–O": 3}, "made": {"Zn–O": 2}}, "neighbours_Å": "O 1.67, O 1.67, O 1.68, O 1.69", "guest's_Bader_charge_e": 1.76, "cell's_moment_μB": 0, "atoms_within_3.6_Å_of_the_guest_xyz": "O 1.40 -0.70 -0.58; O -0.31 -0.05 1.64; O -1.54 -0.35 -0.57; O 0.50 1.55 -0.42; Ga 2.33 1.15 -0.11; Zn 0.14 1.74 2.22; In -2.49 0.73 1.12; Zn -1.95 -2.11 0.17; Zn 1.24 -0.95 -2.52; O 2.18 1.16 1.75; Zn -1.87 -0.41 -2.53; Zn 2.18 -2.38 0.05; O -0.57 -3.05 -1.01; O -0.15 0.20 -3.26; In 0.18 2.20 -2.43; O -1.49 2.59 1.50; Ga -0.76 -1.15 3.12; O -0.69 -2.90 1.79; Zn -0.44 3.56 0.11"}}}}, "charges_with_no_value": {"0": "In r²SCAN an electron lies in the film, away from the guest, in most or all of the cells.", "+1": "In r²SCAN an electron lies in the film, away from the guest, in most or all of the cells."}, "run_times": ["the guest's starting places, by geometry alone, 3 runs: 6 to 7 s each on 4 vCPUs (Intel Xeon).", "relaxations with a learned potential, and not DFT, 18 runs (106 atoms): 5 to 21 s each on one shared H100.", "relaxations at each charge, in r²SCAN at the searches' cutoff, in our DFT code, 3 runs (106 atoms): 596 to 840 s each on 8 vCPUs (AMD EPYC).", "relaxations at each charge, in r²SCAN at the searches' cutoff, in our DFT code, 3 runs (106 atoms): 86 to 287 s each on 4 vCPUs (AMD EPYC 9755).", "single points in r²SCAN, then r²SCAN+rVV10, then PBEsol, with the search for lower states, in our DFT code, 6 runs (105 to 106 atoms): 70 to 226 s each on 8 vCPUs (AMD EPYC, AMD EPYC 9755, Intel Xeon).", "single points in HSE06, then DD-PBE0, with the search for lower states, in our DFT code, 3 runs (105 atoms): 19 to 26 s each on one H200.", "relaxations of the film with the guest taken out, in r²SCAN at the searches' cutoff, in our DFT code, 4 runs (105 atoms): 93 to 169 s each on 4 vCPUs (AMD EPYC 9755, Intel Xeon).", "single points in r²SCAN, with the search for lower states, in our DFT code, 4 runs (105 atoms): 62 to 131 s each on 8 vCPUs (AMD EPYC 9755, Intel Xeon).", "single points in HSE06, then DD-PBE0, with the search for lower states, in our DFT code, 2 runs (106 atoms): 16 to 29 s each on one H100.", "single points in HSE06, then DD-PBE0, with the search for lower states, in our DFT code (106 atoms): 732 s on 16 vCPUs (Intel Xeon).", "the free atom in r²SCAN, in our DFT code (1 atoms): 161 s on 8 vCPUs (AMD EPYC).", "the free atom in r²SCAN+rVV10, in our DFT code (1 atoms): 165 s on 8 vCPUs (AMD EPYC).", "the free atom in PBEsol, in our DFT code (1 atoms): 28 s on 8 vCPUs (AMD EPYC).", "the free atom in HSE06, in our DFT code (1 atoms): 61 s on 8 vCPUs (AMD EPYC).", "the free atom in DD-PBE0, in our DFT code (1 atoms): 42 s on 8 vCPUs (AMD EPYC).", "the guest's own crystal, relaxed in r²SCAN, in our DFT code (2 atoms): 19 s on 8 vCPUs (AMD EPYC).", "the guest's own crystal, relaxed in r²SCAN+rVV10, in our DFT code (2 atoms): 23 s on 8 vCPUs (AMD EPYC).", "the guest's own crystal, relaxed in PBEsol, in our DFT code (2 atoms): 16 s on 8 vCPUs (AMD EPYC)."]}